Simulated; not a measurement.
{"formula": "SrMgAsF", "space_group": "P4/nmm", "property": "lattice thermal conductivity", "of": {"temperature_K": 600}, "method": {"name": "the phonons' Boltzmann equation with three-phonon, four-phonon and isotope scattering, and wave-like tunnelling between branches, on forces from r²SCAN", "program": "The DFT code, phono3py 4.13 and FourPhonon 1.3, with our own scripts for the force constants", "known_error": "In our test of r²SCAN near 300 K on 7 crystals with such strongly damped phonons, it was typically a factor of 1.4 from the measured value, and mostly too low."}, "notes": ["The crystal is taken as perfectly ordered, and any mixing of its elements on one kind of site, as in a solid solution, would usually lower the conductivity, and greatly if their masses differ widely.", "The conductivity is a mean over directions, for the perfect lattice as it is at 0 K, whether or not that survives to this temperature.", "The force constants were fitted to the forces in 90 randomly displaced supercells, with Born charges found by perturbation theory with r²SCAN.", "The strongest bonds set the cubic forces' share, which says little of a loosely held atom.", "The carriers' medians are weighted by the heat that each mode carries, and that of the free path needn't be the product of the other two. These medians follow whichever modes still carry the heat, so more scattering can raise them.", "The carriers' speed along a direction is only its part that way, and the figures that name no direction are of the mean.", "Branches are counted from the lowest at each wavevector.", "The phonons' mesh has 1,183 wavevectors, and a listed mode's share of the heat is that of all its equivalent wavevectors together. The modes nearest Γ also stand for the longer waves that the mesh misses, so their shares, and those of the lowest frequencies, depend on the mesh. The four-phonon rates are sampled at random, so the lifetime and share of a mode that is scattered mostly that way can be far off.", "Tunnelling between branches is in the conductivity, and is left out of the shares of the heat and of the medians.", "Wavevectors q are in the reciprocal axes of the conventional cell.", "The remaining notes are on the crystal's structure and ground state.", "The gap in r²SCAN is typically 20 to 30% too narrow, by our tests."], "caution": "Some of these results are doubtful; see the notes after them.", "structure": {"origin_choice": 2, "cell": {"a": 4.261, "c": 9.153}, "sites": [["Sr", "2c", 0.25, 0.25, 0.3567], ["Mg", "2a", 0.75, 0.25, 0], ["As", "2c", 0.25, 0.25, 0.8263], ["F", "2b", 0.75, 0.25, 0.5]], "relaxed_in": "r²SCAN", "starting_structure": "a calculated one, made by putting other elements into a structure from the Materials Project or the Crystallography Open Database and relaxing it with the learned potential PET-OMat"}, "values": {"conductivity_W_per_m_K": 2.6, "conductivity_by_axis_W_per_m_K": {"a": 3.2, "b": 3.2, "c": 1.4}, "isotopically_pure_conductivity_W_per_m_K": 2.6, "conductivity_in_100_nm_grains_W_per_m_K": 2.1, "conductivity_by_axis_within_one_100_nm_grain_W_per_m_K": {"a": 2.7, "b": 2.7, "c": 0.88}, "frequency_below_which_heat_is_carried_in_100_nm_grains_cm-1": {"50%": 84, "90%": 260}, "percent_of_heat_by_the_lowest_three_branches_in_100_nm_grains": 48, "lattice_thermal_diffusivity_mm2_per_s": 1.3, "isochoric_heat_capacity_MJ_per_m3_K": 1.95, "heat_carriers": {"median_free_path_nm": 6.5, "median_speed_km_per_s": 2.2, "median_lifetime_ps": 3.1, "percent_of_heat_capacity_that_carries_half_the_heat": 3.2}, "heat_carriers_along_the_best_direction": {"median_speed_km_per_s": 1.7, "median_lifetime_ps": 2.6, "percent_of_heat_capacity_that_carries_half_the_heat": 3.4}, "heat_carriers_along_the_worst_direction": {"median_speed_km_per_s": 2.1, "median_lifetime_ps": 14, "percent_of_heat_capacity_that_carries_half_the_heat": 0.13}, "frequency_below_which_heat_is_carried_cm-1": {"50%": 67, "90%": 252}, "percent_of_heat_by_frequency_cm-1": {"0 to 50": 38, "50 to 100": 30, "100 to 150": 14, "150 to 200": 1, "200 to 250": 6, "250 to 300": 6, "over 300": 4}, "percent_of_heat_by_branch": {"1": 18, "2": 17, "3": 22, "4": 5, "5": 6, "6": 5, "7 to 24": 28}, "modes_that_carry_the_most_heat": [{"branch": 3, "at": "q = (1/13, 0, 0)", "equivalent_wavevectors": 4, "frequency_cm-1": 32, "speed_km_per_s": 5.1, "lifetime_ps": 26, "percent_of_heat": 4.7}, {"branch": 3, "at": "q = (0, 0, 1/7)", "equivalent_wavevectors": 2, "frequency_cm-1": 21, "speed_km_per_s": 4.1, "lifetime_ps": 95, "percent_of_heat": 4.4}, {"branch": 1, "at": "q = (1/13, 0, 1/7)", "equivalent_wavevectors": 8, "frequency_cm-1": 20, "speed_km_per_s": 2.5, "lifetime_ps": 39, "percent_of_heat": 2.6}, {"branch": 2, "at": "q = (1/13, 0, 0)", "equivalent_wavevectors": 4, "frequency_cm-1": 16, "speed_km_per_s": 2.7, "lifetime_ps": 43, "percent_of_heat": 2.2}, {"branch": 3, "at": "q = (1/13, 0, 1/7)", "equivalent_wavevectors": 8, "frequency_cm-1": 38, "speed_km_per_s": 4.6, "lifetime_ps": 8.6, "percent_of_heat": 2.1}, {"branch": 2, "at": "q = (1/13, 1/13, 0)", "equivalent_wavevectors": 4, "frequency_cm-1": 29, "speed_km_per_s": 3.2, "lifetime_ps": 26, "percent_of_heat": 1.6}, {"branch": 3, "at": "q = (1/13, 1/13, 0)", "equivalent_wavevectors": 4, "frequency_cm-1": 40, "speed_km_per_s": 4.4, "lifetime_ps": 14, "percent_of_heat": 1.6}, {"branch": 2, "at": "q = (1/13, 1/13, 1/7)", "equivalent_wavevectors": 8, "frequency_cm-1": 32, "speed_km_per_s": 3.1, "lifetime_ps": 13, "percent_of_heat": 1.3}], "heat_capacity_weighted_anharmonic_linewidth_percent_of_frequency": 4.1, "cubic_forces_at_classical_thermal_displacements_percent_of_harmonic": 27, "four_phonon_percent_of_heat_carrying_phonons_scattering": 15, "tunnelling_percent_of_conductivity": 7}, "ground_state": {"method": "r²SCAN", "program": "dft", "energy_above_hull_meV_per_atom": 19, "magnetic_order": "none"}, "notes_on_the_results": {"notes": ["The conductivity would be 21% higher without four-phonon scattering, and 5% lower in the relaxation-time approximation.", "Our own correction for the longest sound waves, which phono3py's mesh samples poorly, gives 9% of the conductivity.", "The grains' walls are taken to scatter every phonon. The conductivity in grains includes 0.17 W/(m K) of tunnelling, which was calculated again with the walls' scattering added to the modes' widths. The values by axis within one grain include tunnelling.", "Tunnelling isn't calculated again for the mean values without four-phonon scattering and with one isotope of each element, but is held at 0.17 W/(m K).", "By the fitted force constants, the lowest optical mode at Γ is 67 cm⁻¹, moving the atoms mostly perpendicular to c, with 42% of its kinetic energy on Sr, 38% on As and 14% on Mg; and the lowest mode of the waves that double the cell, at Z, is 43 cm⁻¹, moving the atoms mostly perpendicular to c, with 83% of its kinetic energy on Sr and 16% on F. A mode can be low because its atoms are heavy, so these shares needn't show which atom is held most loosely.", "At 600 K its phonons are strongly damped. Heat then also shifts their frequencies, which is left out, and can change the value by a third or more.", "A separate calculation of its harmonic spectrum, by frozen waves, found no imaginary mode at its own wavevectors."]}, "run_times": {"this_property": ["Drawing of randomly displaced supercells: 1 s on 4 vCPUs (AMD EPYC).", "r²SCAN single point, 84 runs: from 12 s (24 atoms, 12 k-points) to 42 s (40 atoms, 2×2×2 k-mesh) on 4 vCPUs (AMD EPYC), summing to 34 min.", "r²SCAN single point, 10 runs: from 11 s (24 atoms, 36 k-points) to 26 s (40 atoms, 3×3×3 k-mesh) on 16 vCPUs (AMD EPYC), summing to 2.8 min.", "r²SCAN DFPT permittivity and Born charges with their ground state (8 atoms, 100 k-points, 324-point k-mesh for the density and further k-points of its own for the field's response): 62 s on 4 vCPUs (AMD EPYC).", "phono3py and FourPhonon, phonon Boltzmann transport with three-phonon scattering and randomly sampled four-phonon processes, after a fit of force constants to given forces (8 atoms, 1,183 three-phonon q-points): 2.7 min on 16 vCPUs (AMD EPYC).", "Together these used 3.8 vCPU-hours."]}}